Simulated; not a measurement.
{"material": "amorphous SiO₂/largely crystalline HfO₂ with an oxide layer of 75% Gd and 25% Ra", "family": "dipole layers between amorphous silica and largely crystalline hafnia", "design": {"dopant": "Gd", "codopant": "Ra", "share": 25}, "added_cations_1e14_per_cm2": {"Gd": 5.44, "Ra": 1.81}, "method": "Learned potentials made this structure. NEP89 quenched the two films, and PET-MAD relaxed them, and then, with every mass set to 25 u, melted the middle of the stack at 5000 K, held it at 3200 K for 4.5 ps, cooled it to 1400 K in 9 ps and then to 100 K, and relaxed it. r²SCAN in VASP at 420 eV (PAW, Γ point, dipole correction) then relaxed it for up to 12 steps, towards 0.12 eV/Å. Atoms tagged 0 stayed where the potentials put them, and those tagged 2 moved as one body. A threshold shift is the vacuum step of a blank, which is the same stack with a layer of HfO₂, less this stack's. The learned potential is poor for open 4f shells, so it melted Y in place of Gd, and only the DFT relaxation tells the two apart. There Gd is trivalent, with its 4f electrons held in the core, so their levels are left out of the gap. Our DFT code has no PAW file of Eu, Gd or Yb with 4f in the core, so VASP calculated these cells. The undoped ones are our DFT code's.", "check_against_measurements": "This method missed its check: for six elements, differences between mean shifts were 0.32 V off, where 0.25 was allowed and predicting no change gives 0.44. That supports a large change's direction, and not its size. The other quantities are unchecked. Measured with Gd alone, in other stacks: about −0.35 V from a cap of unknown dose, though +0.11 V without the gate's silicon overlayer (Caraveo-Frescas et al., Applied Physics Letters, 2012). No measured shift was compared for Ra.", "limits": "There is no silicon channel, gate metal or fixed charge, and the layer was put at the interface by hand. The potentials have no explicit long-range electrostatics. PET-MAD's energies favour large dipoles more than r²SCAN's do, so it probably exaggerates differences between layers. The slab's free faces can set its gap. The melt's height is fixed by an assumed volume for each oxide, which the added thickness mostly repeats.", "note": "This is one small glass. Its step scatters from glass to glass by 0.6 to 1.2 V, depending on the layer, so only the mean of many is a prediction. A state's shares are of its weight inside VASP's PAW spheres, and another division would give other shares.", "zero_of_the_shifts": "The blank only adds HfO₂ to HfO₂, which should shift nothing, yet its vacuum step lies 0.26 ± 0.05 V from that of the stack with no layer, for an unknown cause. So the zero of these shifts is unsure by about that much, and those from the blank were mostly more negative than the measured ones.", "threshold_shift_of_all_cells_V": {"mean": -0.665, "standard_error": 0.073, "cells": 128, "mean_from_the_stack_with_no_layer": -0.4}, "r2SCAN": {"vacuum_step_hafnia_less_silica_eV": -1.417, "slab_gap_eV": 4.409, "highest_filled_state_shares": {"O": 0.93, "Si": 0.0, "Hf": 0.02, "Gd": 0.04, "Ra": 0.01}, "lowest_empty_state_shares": {"O": 0.15, "Si": 0.0, "Hf": 0.78, "Gd": 0.08, "Ra": 0.0}, "threshold_shift_V": -0.479, "largest_force_left_eV_per_angstrom": 0.224, "dopants": {"Gd": {"effective_coordination_number": 4.85, "oxygen_bond_angstrom": 2.267, "share_of_its_oxygens_on_Si": 0.48, "share_of_its_oxygens_on_Hf": 0.43}, "Ra": {"effective_coordination_number": 6.12, "oxygen_bond_angstrom": 2.844, "share_of_its_oxygens_on_Si": 0.33, "share_of_its_oxygens_on_Hf": 0.58}}, "Si_O_Si_bridges": 44, "oxygens_on_one_Si": 8, "O_O_bonds": 0}, "structure_from_the_learned_potentials": {"cell_angstrom": [10.5, 10.5, 29.0], "elements": "O O O O Si Si O Si Si Si Si O O Si O O O O Si O O O Si O O O Si Si O Si Si Si Si O O O O Si O O O Si O Si O O O O Si O O O O O O Si Si O Si O O O O O Si O O O O Si O O Hf O O O O O O O O O O O O O O Hf O Hf O Hf O O Hf O O O O O Hf Hf O Hf O O O O O Hf O Hf Hf Hf O Hf O Hf O Hf O O O O O O Hf Hf Hf O Hf O O O Hf Hf Hf O O O O Hf Hf O O Gd Gd O Gd O O O Gd O Gd Ra O O Ra O Gd O O", "tags": "1110011010111111010010010010010001010111011110111000001101001110101001011121111211222112221122121211212122222221122212121212111222121121211211121111111111111111111", "positions_angstrom": [[1.348, 3.287, 10.177], [10.199, 7.22, 12.641], [0.373, 4.586, 12.802], [1.158, 9.436, 7.077], [10.282, 9.322, 7.884], [7.125, 5.555, 12.031], [4.708, 0.5, 13.06], [3.871, 9.848, 6.392], [9.964, 3.625, 13.736], [7.702, 5.45, 6.343], [3.688, 0.261, 9.291], [3.905, 7.013, 10.586], [0.802, 5.872, 10.654], [0.967, 8.178, 12.937], [4.494, 8.282, 12.797], [8.88, 2.864, 12.806], [6.388, 6.367, 6.144], [0.254, 1.184, 11.21], [8.786, 3.986, 8.736], [4.925, 8.612, 6.222], [10.208, 4.678, 8.753], [4.45, 1.598, 8.713], [5.206, 7.167, 6.905], [9.038, 9.839, 11.65], [5.641, 7.363, 8.47], [8.546, 9.056, 5.304], [3.726, 6.895, 12.224], [4.771, 2.083, 7.2], [7.656, 3.997, 5.609], [1.086, 4.715, 9.541], [1.164, 9.407, 5.466], [3.706, 4.853, 7.8], [9.131, 0.048, 5.707], [4.773, 4.983, 9.05], [3.899, 6.18, 6.864], [8.296, 3.319, 10.113], [9.299, 10.493, 7.336], [7.846, 2.816, 11.57], [6.534, 9.396, 11.916], [6.881, 6.035, 13.534], [9.624, 7.906, 7.423], [10.464, 10.102, 10.969], [2.257, 7.168, 12.916], [7.703, 10.42, 12.367], [4.394, 10.001, 10.542], [0.422, 7.996, 5.058], [2.288, 0.836, 9.829], [6.378, 6.25, 10.794], [5.174, 6.429, 9.728], [3.931, 3.467, 6.968], [6.352, 2.299, 7.068], [4.395, 0.877, 6.157], [0.125, 0.099, 5.0], [2.744, 9.601, 5.207], [7.86, 0.032, 13.941], [1.695, 1.902, 10.909], [9.46, 7.758, 5.787], [1.116, 9.291, 11.787], [7.792, 2.586, 6.414], [8.871, 6.288, 5.567], [6.651, 3.896, 12.033], [7.263, 1.335, 11.578], [8.699, 5.488, 11.599], [8.246, 1.367, 5.424], [4.952, 9.758, 12.075], [8.867, 2.793, 7.625], [2.658, 2.257, 12.124], [2.251, 5.004, 8.499], [7.91, 5.144, 7.949], [10.267, 5.802, 11.904], [3.472, 9.816, 7.98], [10.457, 9.517, 9.464], [2.051, 2.471, 18.658], [3.304, 7.709, 18.307], [1.516, 9.539, 23.997], [5.768, 6.238, 19.606], [0.462, 6.131, 20.128], [4.945, 3.412, 14.825], [6.168, 4.165, 18.225], [6.758, 6.041, 24.0], [3.246, 9.541, 20.297], [6.98, 6.027, 16.42], [1.83, 7.788, 22.18], [9.573, 9.544, 23.948], [9.57, 6.048, 23.955], [0.539, 2.478, 20.148], [0.501, 9.535, 20.059], [5.611, 0.791, 23.569], [4.36, 4.298, 21.987], [8.202, 6.044, 22.478], [6.082, 0.86, 18.238], [4.481, 7.78, 19.92], [4.36, 0.791, 21.982], [7.086, 4.293, 22.184], [7.416, 5.871, 18.415], [7.085, 0.792, 22.184], [3.234, 6.062, 20.369], [4.316, 6.051, 23.945], [5.824, 2.532, 20.076], [1.697, 5.766, 16.52], [5.614, 4.292, 23.572], [4.743, 0.808, 19.877], [7.084, 7.793, 22.187], [4.772, 4.282, 19.86], [1.833, 0.791, 22.18], [9.612, 0.792, 21.994], [9.572, 2.542, 23.949], [6.759, 9.543, 24.0], [1.831, 4.295, 22.174], [2.948, 9.54, 22.464], [4.317, 9.544, 23.937], [9.914, 0.76, 19.872], [2.026, 9.604, 18.545], [0.368, 0.79, 23.575], [9.612, 4.295, 21.995], [5.61, 7.792, 23.573], [8.649, 0.641, 18.239], [0.368, 4.291, 23.576], [8.45, 5.923, 20.285], [0.366, 7.79, 23.578], [0.779, 7.847, 18.213], [1.514, 6.037, 23.998], [8.462, 9.548, 20.312], [1.515, 2.544, 23.991], [7.592, 2.501, 16.432], [3.314, 2.628, 20.302], [7.327, 2.469, 18.431], [2.951, 6.042, 22.467], [8.2, 9.543, 22.476], [4.318, 2.543, 23.936], [9.914, 4.26, 19.948], [6.759, 2.542, 23.996], [5.749, 9.356, 19.71], [6.518, 9.095, 16.598], [8.202, 2.542, 22.475], [9.819, 7.858, 19.842], [2.95, 2.544, 22.462], [3.475, 4.507, 18.359], [8.514, 2.563, 20.2], [9.613, 7.789, 21.994], [2.159, 2.946, 16.652], [1.921, 6.118, 18.724], [7.276, 9.598, 18.389], [4.36, 7.791, 21.984], [0.832, 0.82, 18.273], [4.432, 3.22, 12.689], [3.644, 4.618, 16.195], [0.835, 8.753, 14.42], [2.304, 7.757, 15.756], [4.209, 6.734, 15.514], [4.137, 5.394, 12.629], [8.847, 4.353, 18.143], [6.135, 7.513, 15.08], [3.4, 0.867, 18.421], [7.096, 4.186, 15.25], [4.715, 0.679, 15.782], [0.256, 2.627, 14.697], [8.334, 7.77, 18.37], [9.85, 0.286, 15.525], [9.214, 4.605, 14.814], [0.211, 4.105, 16.457], [2.484, 9.679, 16.584], [0.913, 4.278, 18.54]]}, "structure_after_r2SCAN": {"cell_angstrom": [10.5, 10.5, 29.0], "elements": "O O O O Si Si O Si Si Si Si O O Si O O O O Si O O O Si O O O Si Si O Si Si Si Si O O O O Si O O O Si O Si O O O O Si O O O O O O Si Si O Si O O O O O Si O O O O Si O O Hf O O O O O O O O O O O O O O Hf O Hf O Hf O O Hf O O O O O Hf Hf O Hf O O O O O Hf O Hf Hf Hf O Hf O Hf O Hf O O O O O O Hf Hf Hf O Hf O O O Hf Hf Hf O O O O Hf Hf O O Gd Gd O Gd O O O Gd O Gd Ra O O Ra O Gd O O", "tags": "1110011010111111010010010010010001010111011110111000001101001110101001011121111211222112221122121211212122222221122212121212111222121121211211121111111111111111111", "positions_angstrom": [[1.18, 3.353, 10.201], [10.314, 7.254, 12.679], [0.589, 4.663, 12.632], [1.158, 9.436, 7.077], [10.282, 9.322, 7.884], [7.306, 5.594, 11.952], [4.89, 0.624, 12.912], [3.871, 9.848, 6.392], [10.249, 3.736, 13.649], [7.702, 5.45, 6.343], [3.606, 0.304, 9.251], [4.002, 6.945, 10.663], [0.876, 6.031, 10.541], [1.082, 8.228, 12.934], [4.592, 8.394, 12.736], [9.119, 2.926, 12.812], [6.388, 6.367, 6.144], [0.342, 1.165, 11.295], [8.786, 3.986, 8.736], [4.925, 8.612, 6.222], [10.181, 4.738, 8.723], [4.45, 1.598, 8.713], [5.206, 7.167, 6.905], [9.125, 9.814, 11.67], [5.641, 7.363, 8.47], [8.546, 9.056, 5.304], [3.874, 6.93, 12.308], [4.771, 2.083, 7.2], [7.656, 3.997, 5.609], [1.058, 4.781, 9.51], [1.164, 9.407, 5.466], [3.706, 4.853, 7.8], [9.131, 0.048, 5.707], [4.789, 4.973, 9.04], [3.899, 6.18, 6.864], [8.392, 3.251, 10.111], [9.299, 10.493, 7.336], [8.038, 2.827, 11.622], [6.531, 9.487, 11.531], [7.147, 6.161, 13.426], [9.624, 7.906, 7.423], [10.541, 10.096, 10.966], [2.4, 7.241, 12.985], [7.712, 10.296, 12.283], [4.216, 10.038, 10.529], [0.422, 7.996, 5.058], [2.194, 0.954, 9.661], [6.482, 6.208, 10.722], [5.226, 6.407, 9.726], [3.931, 3.467, 6.968], [6.352, 2.299, 7.068], [4.395, 0.877, 6.157], [0.125, 0.099, 5.0], [2.744, 9.601, 5.207], [7.685, -0.47, 13.867], [1.702, 1.976, 10.838], [9.46, 7.758, 5.787], [1.22, 9.246, 11.693], [7.792, 2.586, 6.414], [8.871, 6.288, 5.567], [6.857, 3.939, 12.024], [7.435, 1.361, 11.772], [8.86, 5.536, 11.462], [8.246, 1.367, 5.424], [4.985, 9.834, 11.954], [8.867, 2.793, 7.625], [2.813, 2.33, 11.921], [2.251, 5.004, 8.499], [7.91, 5.144, 7.949], [10.402, 5.897, 11.828], [3.472, 9.816, 7.98], [10.468, 9.551, 9.454], [2.616, 2.77, 18.391], [3.869, 8.05, 18.09], [2.15, 9.86, 23.74], [6.351, 6.562, 19.355], [1.074, 6.451, 19.875], [5.38, 3.481, 14.696], [6.783, 4.492, 17.915], [7.392, 6.362, 23.743], [3.836, 9.861, 20.062], [7.632, 6.465, 16.258], [2.464, 8.11, 21.923], [10.208, 9.865, 23.69], [10.204, 6.369, 23.698], [1.131, 2.793, 19.902], [1.098, 9.855, 19.819], [6.245, 1.112, 23.312], [4.995, 4.619, 21.73], [8.837, 6.365, 22.221], [6.677, 1.158, 18.115], [5.062, 8.104, 19.675], [4.994, 1.112, 21.725], [7.72, 4.614, 21.927], [8.013, 6.217, 18.212], [7.719, 1.113, 21.927], [3.841, 6.363, 20.11], [4.95, 6.372, 23.688], [6.392, 2.905, 19.809], [2.177, 6.103, 16.292], [6.249, 4.614, 23.315], [5.309, 1.15, 19.644], [7.719, 8.114, 21.93], [5.334, 4.634, 19.561], [2.468, 1.112, 21.923], [10.247, 1.114, 21.737], [10.206, 2.863, 23.692], [7.393, 9.864, 23.743], [2.465, 4.616, 21.917], [3.582, 9.861, 22.207], [4.952, 9.865, 23.68], [10.521, 1.08, 19.633], [2.598, 9.921, 18.311], [1.002, 1.112, 23.318], [10.246, 4.616, 21.738], [6.244, 8.113, 23.316], [9.222, 0.958, 18.054], [1.003, 4.612, 23.319], [9.068, 6.232, 20.061], [1.0, 8.111, 23.321], [1.363, 8.161, 17.987], [2.149, 6.358, 23.741], [9.086, 9.873, 20.111], [2.149, 2.866, 23.734], [8.113, 2.692, 16.248], [3.904, 2.969, 20.032], [7.903, 2.769, 18.243], [3.585, 6.363, 22.21], [8.835, 9.864, 22.219], [4.952, 2.864, 23.679], [10.521, 4.583, 19.712], [7.393, 2.863, 23.739], [6.322, 9.672, 19.567], [7.124, 9.402, 16.56], [8.837, 2.863, 22.218], [10.447, 8.167, 19.606], [3.584, 2.865, 22.205], [4.078, 4.864, 18.04], [9.112, 2.882, 19.983], [10.247, 8.11, 21.737], [2.65, 3.276, 16.422], [2.516, 6.435, 18.456], [7.86, 9.915, 18.294], [4.994, 8.112, 21.727], [1.407, 1.135, 18.047], [4.658, 3.149, 12.637], [4.102, 4.95, 15.807], [1.009, 8.925, 14.363], [2.806, 8.097, 15.482], [4.795, 7.086, 15.362], [4.269, 5.45, 12.831], [9.426, 4.665, 17.931], [6.768, 7.954, 14.878], [3.976, 1.17, 18.19], [7.443, 4.489, 15.258], [5.292, 0.898, 15.704], [0.615, 2.8, 14.593], [8.941, 8.09, 18.212], [9.988, 0.495, 15.345], [9.548, 4.792, 14.671], [0.687, 4.418, 16.273], [2.982, 10.0, 16.364], [1.524, 4.594, 18.347]]}, "run_times": ["melt and quench of 2 cells with the learned potential PET-MAD, 64 runs (163 atoms): 2,218 to 5,334 s each on 4 vCPUs (AMD EPYC, Intel Xeon).", "r²SCAN relaxation in VASP, 128 runs (163 atoms): 1,166 to 4,806 s each on 16 vCPUs (AMD EPYC, Intel Xeon).", "HSE06 single point in VASP, 4 runs (163 atoms): 1,309 to 2,585 s each on 16 vCPUs (AMD EPYC, Intel Xeon)."]}